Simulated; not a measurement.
{"formula": "BaPt4In4", "space_group": "P4_2/nmc", "property": "relaxed structure and formation energy", "method": {"name": "r²SCAN", "program": "our DFT code", "known_error": "On alloys and other crystals with few anions or none in our tests, it missed measured formation enthalpies by 0.05 eV per atom and volumes by 1.5% on average. Its competing phases and elements may have used any of our builds. Put on one zero, their energies agreed within 0.13 meV per atom in nine of ten, but about one magnetic run in fifty ended in another state."}, "notes": ["A learned potential took the relaxation's first steps, and DFT finished it. No distortion of lower symmetry was looked for, except any that an order of spins or orbitals brings, so the crystal may be unstable against one.", "The values with spin–orbit coupling rest on a further run, with no atom moved. All the others leave it out. In our tests on six compounds, our DFT code and VASP differed by 0.01 eV per atom on average in the coupling's effect on the formation energy.", "The hull is built from a list of measured and predicted phases of these elements, in the same method. Most of those were relaxed by a learned potential and then loosely by DFT, which in a few left the potential's cell as it was.", "In our tests the cohesive energies of 22 transition metals missed by 0.4 eV per atom on average, and a compound carries its elements' errors in proportion.", "The states at the Fermi level are averaged over about 0.1 eV.", "The formation energy is relative to bcc Ba, fcc Pt and tetragonal In.", "Our list of phases has no other structure of this formula, so none was compared."], "structure": {"origin_choice": 2, "cell": {"a": 6.808, "c": 8.856}, "sites": [["Ba", "2a", 0.75, 0.25, 0.75], ["Pt", "8g", 0.25, 0.0532, 0.5713], ["In", "8g", 0.25, 0.0006, 0.876]], "relaxed_in": "r²SCAN", "before_relaxation": {"source": "a calculated one from the Alexandria database", "space_group": "P4_2/nmc", "origin_choice": 2, "cell": {"a": 6.854, "c": 8.975}, "sites": [["Ba", "2a", 0.75, 0.25, 0.75], ["Pt", "8g", 0.25, 0.0533, 0.5734], ["In", "8g", 0.25, 0.002, 0.8767]]}}, "values": {"formation_energy_eV_per_atom": -0.693, "energy_above_hull_meV_per_atom": 26, "cohesive_energy_eV_per_atom": 4.51, "band_gap_eV": 0.0, "states_at_fermi_level_per_eV_per_atom": 0.48, "unenhanced_sommerfeld_coefficient_mJ_per_K2_per_mol_of_atoms": 1.14, "density_g_per_cm3": 11.14, "volume_Å3_per_atom": 22.8, "magnetic_order": "none", "formation_energy_with_spin_orbit_eV_per_atom": -0.656, "band_gap_with_spin_orbit_eV": 0.0, "states_at_fermi_level_with_spin_orbit_per_eV_per_atom": 0.48, "dimensions_of_bonding": 3, "is_polar": false, "nearest_neighbours_Å": {"Pt–Pt": 2.68, "Pt–In": 2.72, "Ba–Pt": 3.52}, "neighbours": {"Ba": "12 Pt (4 at 3.52 and 8 at 3.99 Å) and 12 In (4 at 3.73 and 8 at 3.96 Å)", "Pt": "1 Pt at 2.68 Å, 5 In (3 at 2.72 and 2 at 2.77 Å) and 3 Ba (1 at 3.52 and 2 at 3.99 Å) [2 more Pt at 3.70 Å]", "In": "5 Pt (3 at 2.72 and 2 at 2.77 Å), 4 In (2 at 3.29, 1 at 3.40 and 1 at 3.41 Å) and 3 Ba (1 at 3.73 and 2 at 3.96 Å)"}, "lowest_mixture_of_other_formulas": [{"formula": "Ba4Pt9In13", "space_group": "P-6m2", "share_of_atoms": 0.481, "formation_energy_eV_per_atom": -0.765, "structure_is_by_analogy": true}, {"formula": "PtIn", "space_group": "P6_3/mmc", "share_of_atoms": 0.407, "formation_energy_eV_per_atom": -0.626, "structure_is_from": "OQMD"}, {"formula": "BaPt2", "space_group": "Fd-3m", "share_of_atoms": 0.111, "formation_energy_eV_per_atom": -0.863, "structure_is_from": "the Materials Project"}], "energy_above_that_mixture_meV_per_atom": 26}, "notes_on_the_results": {"notes": ["The relaxed crystal is itself among the listed phases, one from Alexandria.", "No lower state came from starting with parallel spins."]}, "run_times": {"relaxation_and_ground_state": ["The learned potential PET-MAD, first guess at the structure, which DFT may not use (18 atoms): 9 s on 4 vCPUs (AMD EPYC).", "Our DFT code, r²SCAN single point, 3 runs (18 atoms): from 13 s (100 k-points, light settings) to 26 s (200 k-points) on 4 vCPUs (AMD EPYC), summing to 55 s.", "Our DFT code, r²SCAN single point, 2 runs (18 atoms, 100 k-points, spin-polarised, light settings): 11 to 13 s each on 16 vCPUs.", "Our DFT code, r²SCAN relaxation (18 atoms, 96 k-points, 5 steps): 14 s on 16 vCPUs (AMD EPYC).", "Our DFT code, r²SCAN single point with band energies (18 atoms, 96 k-points, bands at 78 k-points): 18 s on 16 vCPUs (AMD EPYC).", "Our DFT code, r²SCAN single point with density of states (18 atoms, 54 k-points, 432-point k-mesh for the density of states): 14 s on 16 vCPUs (AMD EPYC).", "Our DFT code, r²SCAN+SOC single point with density of states (18 atoms, 54 k-points, 432-point k-mesh for the density of states): 1.9 min on 16 vCPUs (AMD EPYC).", "Together these used 53 vCPU-minutes."]}}